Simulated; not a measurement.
{"formula": "BaNiNpS3", "space_group": "Cmcm", "property": "electric field gradients and quadrupole couplings", "method": {"name": "r²SCAN", "program": "our DFT code", "known_error": "In our tests on 74 crystals, none a known magnet or with a U, 83 quadrupole couplings lay typically 10% from the measured ones, but small ones can be far off, and in four salts with nearly degenerate d orbitals Fe's Mössbauer splittings were mostly 1.6 to 3 times too large."}, "notes": ["The gradients are for atoms at rest. Vzz is the tensor's principal value of largest size. A coupling is the size of eQVzz/h, for the isotope's tabulated quadrupole moment Q (Stone, IAEA, INDC(NDS)-0833, 2021). A site's number counts its element's sites in the structure's order.", "Spin–orbit coupling is left out, which can move the gradients at and beside Np. In our tests it moved some heavy elements' by next to nothing, and Bi's in Bi₂Se₃ by over half.", "The gradient at Ni is less sure than the known error says. In our repeats of gradients over 0.3 × 10²¹ V/m² that passed our other checks, our DFT code's and VASP's sizes differed by over a quarter at 17 of 48 sites of Ni and 12 of 44 of Ir, against 4% of all others.", "The gradients are those of the magnetic state, whose order, uneven filling of the orbitals or slight distortion can give a site a gradient or an asymmetry that the structure's symmetry forbids. Where it makes a site's atoms differ, the largest is given. An NQR line leaves out the hyperfine field of that order, which would split it.", "The remaining notes are on the crystal's structure and ground state.", "A partly filled 5f shell has several states in r²SCAN, and a calculation can end in one that is up to 0.1 eV per atom above the lowest, with another gap and another ranking of the magnetic orders.", "The ground state's moments on neptunium are the spins alone, without the orbital moments that spin–orbit coupling brings. The real moments on neptunium, and their order, may be quite different, or they may vanish.", "r²SCAN puts the filled 5f levels of neptunium too high and the empty ones too low, so the real gap may be much wider than r²SCAN's.", "The ground state's two gaps alone don't show whether spin–orbit coupling has inverted the bands.", "r²SCAN can choose the wrong magnetic order, or give one to a crystal that really has none."], "caution": "The crystal's structure or ground state is in some doubt; see the notes after the results.", "structure": {"cell": {"a": 3.983, "b": 13.446, "c": 10.197}, "sites": [["Ba", "4c", 0, 0.2603, 0.25], ["Ni", "4c", 0, 0.5305, 0.25], ["Np", "4a", 0, 0, 0], ["S", "4c", 0, 0.9402, 0.25], ["S", "8f", 0, 0.3691, 0.5701]], "relaxed_in": "r²SCAN", "starting_structure": "a calculated one from the Alexandria database"}, "values": {"sites": {"Ba": {"Vzz_1e21_V_per_m2": -4.61, "asymmetry": 0.46, "isotope": "137Ba", "quadrupole_coupling_size_MHz": 26.3, "highest_NQR_line_MHz": 13.6}, "Ni": {"Vzz_1e21_V_per_m2": -1.96, "asymmetry": 0.41, "isotope": "61Ni", "quadrupole_coupling_size_MHz": 7.66, "highest_NQR_line_MHz": 3.94}, "Np": {"Vzz_1e21_V_per_m2": null}, "S1": {"Vzz_1e21_V_per_m2": 5.26, "asymmetry": 0.6, "Vzz_axis": "along a", "isotope": "33S", "quadrupole_coupling_size_MHz": 8.83, "highest_NQR_line_MHz": 4.67}, "S2": {"Vzz_1e21_V_per_m2": 4.44, "asymmetry": 0.08, "Vzz_axis": "towards a neighbouring Ni", "isotope": "33S", "quadrupole_coupling_size_MHz": 7.46, "highest_NQR_line_MHz": 3.73}}}, "ground_state": {"method": "r²SCAN", "program": "our DFT code", "energy_above_hull_meV_per_atom": 0, "magnetic_order": "ferrimagnetic", "kind_of_order_is_decided_in_this_method": false}, "notes_on_the_results": {"notes": ["In 10²¹ V/m², Vzz comes out as +14.3 (asymmetry 0.45) at Np. That isn't given as a value, since the f shell may be partly filled, and this calculation can't be relied on for which of its orbitals are filled.", "By Löwdin's projections, S1's p orbital along the axis of Vzz holds 1.51 electrons, and the two across it 1.54 each on average; S2's p orbital along the axis of Vzz holds 1.54 electrons, and the two across it 1.56 each on average. These counts move charge from anions to cations, so they compare only between sites with like neighbours, and to about 0.03 electron. In our tests an imbalance of under 0.2 electron followed the gradient poorly.", "The remaining notes are on the crystal's structure and ground state.", "The magnetic order is undecided, since the lowest states are too close to rank with confidence.", "The gap depends on the order: in r²SCAN and on the same k-points, another state, with opposed spins and no net moment, has a gap that is 0.12 eV wider."]}, "run_times": {"this_property": ["Our DFT code, r²SCAN single point with electric field gradients (12 atoms, 180 k-points, spin-polarised): 81 s on 16 vCPUs (Intel Xeon).", "Our DFT code, r²SCAN single point (12 atoms, 180 k-points, spin-polarised): 68 s on 16 vCPUs (Intel Xeon).", "Together these used 40 vCPU-minutes."]}}